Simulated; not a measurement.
{"material": "amorphous B₀.₇In₀.₃O₁.₅ on GaN", "family": "amorphous insulators on GaN and silicon carbide", "design": {"channel": "GaN", "host": "B", "guest": "In", "share": 0.3, "nitrogen": 0}, "what": "one periodic stack of amorphous B₀.₇In₀.₃O₁.₅ and GaN(0001), with two interfaces", "formula": "Ga120In16B38H18N120O90", "method": "Quenched from the melt with the learned potential PET-MAD, and partly relaxed in r²SCAN with the channel's inner planes held. The barriers use this stack's line-up, HSE06 edges for the channel, and dielectric-dependent PBE0 edges for the vibrating glass. The channel is two mirrored halves, whose backs are capped with hydrogen and face each other across a gap.", "check_against_measurements": {"summary": "Barriers for holes were compared with 18 photoemission values from three groups, mostly of simple oxides on GaN. A change of insulator within one group's values was 0.63 eV off, against 1.03 eV for predicting no change, but among the metal oxides alone it was hardly better than predicting no change. Barriers for electrons failed the same check (1.6 eV off, no better than no change), and oxynitrides, the interface's own dipole and the other properties are unchecked.", "properties": {"barrier for holes": {"bar": "missed, with an error in a change of 0.63 eV, where 0.5 was allowed and predicting no change gives 1.03", "least_change_taken_as_resolved": "0.65 eV"}}, "failed": {"barrier for electrons": "an error in a change of 1.63 eV, against a bar of 0.50 and 1.60 for predicting no change"}}, "known_limit": "Against 12 measured cases on GaN and SiC, ten of this method's conduction edges were within about 0.8 eV, as often high as low. MgO's was about 3 eV too low, and that of an oxide of Al and Ti 1.5 eV too high. So a change in the barrier for electrons between insulators was no better than predicting none.", "caveats": ["By our own rule, a cell is partly crystallised if its cations' strongest Bragg peak is over half a perfect crystal's. Glassy ones have 0.15 to 0.4 of it, and some lie between.", "The hybrid's gaps of these glasses can miss those of real films by about 2 eV either way. Silica's is 9.9 eV against a measured 8.9 (Afanas'ev and Stesmans, 2000), and MgO's barriers on GaN are 2.3 eV for holes and 0.1 for electrons, against a measured 1.2 and 2.8 (Supardan and colleagues, 2019)."], "quench_ps": 13.8, "partly_crystallised": false, "strongest_bragg_peak_of_the_cations": 0.149, "barriers_ev": {"electrons": 1.544, "holes": 1.647}, "r2scan_gap_at_one_k_point_ev": 1.892, "largest_force_left_ev_angstrom": 0.04, "structure_from_learned_potential": {"lattice_angstrom": [[9.567, 5.524, 0.0], [-9.567, 5.524, 0.0], [0.0, 0.0, 47.839]], "sites_fractional": [["Ga", 0.992, 0.4975, 0.5873], ["Ga", 0.1636, 0.8285, 0.5861], ["Ga", 0.0019, 0.9966, 0.5832], ["Ga", 0.1578, 0.3227, 0.5873], ["Ga", 0.3304, 0.6613, 0.5844], ["Ga", 0.3347, 0.1644, 0.5874], ["Ga", 0.4997, 0.5001, 0.586], ["Ga", 0.6647, 0.8261, 0.5878], ["Ga", 0.4971, 0.99, 0.5883], ["Ga", 0.6611, 0.3223, 0.585], ["Ga", 0.8341, 0.6649, 0.5832], ["Ga", 0.8357, 0.1635, 0.5877], ["N", 0.1607, 0.6604, 0.573], ["N", 0.3346, 0.9951, 0.5743], ["N", 0.1681, 0.1628, 0.5722], ["N", 0.3266, 0.491, 0.5738], ["N", 0.5011, 0.8284, 0.5729], ["N", 0.4976, 0.3325, 0.5731], ["N", 0.668, 0.6657, 0.5724], ["N", 0.831, 0.9948, 0.5739], ["N", 0.6651, 0.1544, 0.5737], ["N", 0.8253, 0.4933, 0.5721], ["N", 0.0002, 0.829, 0.5707], ["N", 0.9954, 0.3327, 0.5737], ["Ga", 0.1652, 0.6656, 0.5323], ["Ga", 0.334, 0.9995, 0.5329], ["Ga", 0.1677, 0.1668, 0.532], ["Ga", 0.332, 0.4981, 0.5326], ["Ga", 0.5009, 0.8336, 0.5323], ["Ga", 0.4993, 0.3332, 0.5324], ["Ga", 0.6668, 0.6671, 0.5318], ["Ga", 0.8322, 0.9992, 0.5326], ["Ga", 0.6665, 0.1641, 0.5326], ["Ga", 0.8325, 0.4988, 0.5317], ["Ga", 0.0005, 0.8329, 0.531], ["Ga", 0.9993, 0.3334, 0.5328], ["N", 0.0, 0.5, 0.5188], ["N", 0.1667, 0.8333, 0.5188], ["N", 0.0, 0.0, 0.5188], ["N", 0.1667, 0.3333, 0.5188], ["N", 0.3333, 0.6667, 0.5188], ["N", 0.3333, 0.1667, 0.5188], ["N", 0.5, 0.5, 0.5188], ["N", 0.6667, 0.8333, 0.5188], ["N", 0.5, 0.0, 0.5188], ["N", 0.6667, 0.3333, 0.5188], ["N", 0.8333, 0.6667, 0.5188], ["N", 0.8333, 0.1667, 0.5188], ["Ga", 0.0, 0.5, 0.4779], ["Ga", 0.1667, 0.8333, 0.4779], ["Ga", 0.0, 0.0, 0.4779], ["Ga", 0.1667, 0.3333, 0.4779], ["Ga", 0.3333, 0.6667, 0.4779], ["Ga", 0.3333, 0.1667, 0.4779], ["Ga", 0.5, 0.5, 0.4779], ["Ga", 0.6667, 0.8333, 0.4779], ["Ga", 0.5, 0.0, 0.4779], ["Ga", 0.6667, 0.3333, 0.4779], ["Ga", 0.8333, 0.6667, 0.4779], ["Ga", 0.8333, 0.1667, 0.4779], ["N", 0.1667, 0.6667, 0.4645], ["N", 0.3333, 1.0, 0.4645], ["N", 0.1667, 0.1667, 0.4645], ["N", 0.3333, 0.5, 0.4645], ["N", 0.5, 0.8333, 0.4645], ["N", 0.5, 0.3333, 0.4645], ["N", 0.6667, 0.6667, 0.4645], ["N", 0.8333, 1.0, 0.4645], ["N", 0.6667, 0.1667, 0.4645], ["N", 0.8333, 0.5, 0.4645], ["N", 0.0, 0.8333, 0.4645], ["N", 1.0, 0.3333, 0.4645], ["Ga", 0.1667, 0.6667, 0.4236], ["Ga", 0.3333, 1.0, 0.4236], ["Ga", 0.1667, 0.1667, 0.4236], ["Ga", 0.3333, 0.5, 0.4236], ["Ga", 0.5, 0.8333, 0.4236], ["Ga", 0.5, 0.3333, 0.4236], ["Ga", 0.6667, 0.6667, 0.4236], ["Ga", 0.8333, 1.0, 0.4236], ["Ga", 0.6667, 0.1667, 0.4236], ["Ga", 0.8333, 0.5, 0.4236], ["Ga", 0.0, 0.8333, 0.4236], ["Ga", 1.0, 0.3333, 0.4236], ["N", 0.0, 0.5, 0.4103], ["N", 0.1667, 0.8333, 0.4103], ["N", 0.0, 0.0, 0.4103], ["N", 0.1667, 0.3333, 0.4103], ["N", 0.3333, 0.6667, 0.4103], ["N", 0.3333, 0.1667, 0.4103], ["N", 0.5, 0.5, 0.4103], ["N", 0.6667, 0.8333, 0.4103], ["N", 0.5, 0.0, 0.4103], ["N", 0.6667, 0.3333, 0.4103], ["N", 0.8333, 0.6667, 0.4103], ["N", 0.8333, 0.1667, 0.4103], ["Ga", 0.0, 0.5, 0.3693], ["Ga", 0.1667, 0.8333, 0.3693], ["Ga", 0.0, 0.0, 0.3693], ["Ga", 0.1667, 0.3333, 0.3693], ["Ga", 0.3333, 0.6667, 0.3693], ["Ga", 0.3333, 0.1667, 0.3693], ["Ga", 0.5, 0.5, 0.3693], ["Ga", 0.6667, 0.8333, 0.3693], ["Ga", 0.5, 0.0, 0.3693], ["Ga", 0.6667, 0.3333, 0.3693], ["Ga", 0.8333, 0.6667, 0.3693], ["Ga", 0.8333, 0.1667, 0.3693], ["N", 0.1667, 0.6667, 0.356], ["N", 0.3333, 1.0, 0.356], ["N", 0.1667, 0.1667, 0.356], ["N", 0.3333, 0.5, 0.356], ["N", 0.5, 0.8333, 0.356], ["N", 0.5, 0.3333, 0.356], ["N", 0.6667, 0.6667, 0.356], ["N", 0.8333, 1.0, 0.356], ["N", 0.6667, 0.1667, 0.356], ["N", 0.8333, 0.5, 0.356], ["N", 0.0, 0.8333, 0.356], ["N", 1.0, 0.3333, 0.356], ["H", 0.3333, 1.0, 0.3346], ["H", 0.1667, 0.1667, 0.3346], ["H", 0.3333, 0.5, 0.3346], ["H", 0.5, 0.8333, 0.3346], ["H", 0.6667, 0.6667, 0.3346], ["H", 0.6667, 0.1667, 0.3346], ["H", 0.8333, 0.5, 0.3346], ["H", 0.0, 0.8333, 0.3346], ["H", 1.0, 0.3333, 0.3346], ["Ga", 1.0, 0.502, 0.9984], ["Ga", 0.1647, 0.8309, 0.0008], ["Ga", 0.0042, 0.0033, 0.9991], ["Ga", 0.1715, 0.3346, 0.0017], ["Ga", 0.3287, 0.6604, 0.999], ["Ga", 0.3289, 0.1643, 0.0004], ["Ga", 0.503, 0.5039, 0.9994], ["Ga", 0.664, 0.827, 0.9999], ["Ga", 0.4947, 0.9915, 0.0014], ["Ga", 0.6617, 0.3267, 0.0006], ["Ga", 0.8303, 0.6657, 0.9999], ["Ga", 0.8289, 0.1695, 0.9988], ["N", 0.1656, 0.6659, 0.0138], ["N", 0.3294, 0.9973, 0.0139], ["N", 0.1671, 0.1647, 0.0149], ["N", 0.3365, 0.5002, 0.0141], ["N", 0.4963, 0.8276, 0.013], ["N", 0.4974, 0.3315, 0.0122], ["N", 0.6693, 0.6662, 0.0149], ["N", 0.8333, 0.002, 0.0109], ["N", 0.6616, 0.1615, 0.0141], ["N", 0.8276, 0.4937, 0.0128], ["N", 0.9992, 0.8356, 0.0135], ["N", 0.9996, 0.3345, 0.0119], ["Ga", 0.1668, 0.6665, 0.0541], ["Ga", 0.3323, 0.9994, 0.0545], ["Ga", 0.1668, 0.1659, 0.0549], ["Ga", 0.3345, 0.5006, 0.0543], ["Ga", 0.4991, 0.8318, 0.054], ["Ga", 0.4997, 0.3336, 0.0538], ["Ga", 0.6674, 0.6665, 0.0546], ["Ga", 0.8336, 0.0003, 0.0531], ["Ga", 0.6664, 0.1661, 0.0545], ["Ga", 0.8329, 0.4994, 0.0538], ["Ga", 0.9999, 0.834, 0.054], ["Ga", 0.9999, 0.3341, 0.0535], ["N", 0.0, 0.5, 0.0677], ["N", 0.1667, 0.8333, 0.0677], ["N", 0.0, 0.0, 0.0677], ["N", 0.1667, 0.3333, 0.0677], ["N", 0.3333, 0.6667, 0.0677], ["N", 0.3333, 0.1667, 0.0677], ["N", 0.5, 0.5, 0.0677], ["N", 0.6667, 0.8333, 0.0677], ["N", 0.5, 0.0, 0.0677], ["N", 0.6667, 0.3333, 0.0677], ["N", 0.8333, 0.6667, 0.0677], ["N", 0.8333, 0.1667, 0.0677], ["Ga", 0.0, 0.5, 0.1086], ["Ga", 0.1667, 0.8333, 0.1086], ["Ga", 0.0, 0.0, 0.1086], ["Ga", 0.1667, 0.3333, 0.1086], ["Ga", 0.3333, 0.6667, 0.1086], ["Ga", 0.3333, 0.1667, 0.1086], ["Ga", 0.5, 0.5, 0.1086], ["Ga", 0.6667, 0.8333, 0.1086], ["Ga", 0.5, 0.0, 0.1086], ["Ga", 0.6667, 0.3333, 0.1086], ["Ga", 0.8333, 0.6667, 0.1086], ["Ga", 0.8333, 0.1667, 0.1086], ["N", 0.1667, 0.6667, 0.122], ["N", 0.3333, 1.0, 0.122], ["N", 0.1667, 0.1667, 0.122], ["N", 0.3333, 0.5, 0.122], ["N", 0.5, 0.8333, 0.122], ["N", 0.5, 0.3333, 0.122], ["N", 0.6667, 0.6667, 0.122], ["N", 0.8333, 1.0, 0.122], ["N", 0.6667, 0.1667, 0.122], ["N", 0.8333, 0.5, 0.122], ["N", 0.0, 0.8333, 0.122], ["N", 1.0, 0.3333, 0.122], ["Ga", 0.1667, 0.6667, 0.1629], ["Ga", 0.3333, 1.0, 0.1629], ["Ga", 0.1667, 0.1667, 0.1629], ["Ga", 0.3333, 0.5, 0.1629], ["Ga", 0.5, 0.8333, 0.1629], ["Ga", 0.5, 0.3333, 0.1629], ["Ga", 0.6667, 0.6667, 0.1629], ["Ga", 0.8333, 1.0, 0.1629], ["Ga", 0.6667, 0.1667, 0.1629], ["Ga", 0.8333, 0.5, 0.1629], ["Ga", 0.0, 0.8333, 0.1629], ["Ga", 1.0, 0.3333, 0.1629], ["N", 0.0, 0.5, 0.1763], ["N", 0.1667, 0.8333, 0.1763], ["N", 0.0, 0.0, 0.1763], ["N", 0.1667, 0.3333, 0.1763], ["N", 0.3333, 0.6667, 0.1763], ["N", 0.3333, 0.1667, 0.1763], ["N", 0.5, 0.5, 0.1763], ["N", 0.6667, 0.8333, 0.1763], ["N", 0.5, 0.0, 0.1763], ["N", 0.6667, 0.3333, 0.1763], ["N", 0.8333, 0.6667, 0.1763], ["N", 0.8333, 0.1667, 0.1763], ["Ga", 0.0, 0.5, 0.2172], ["Ga", 0.1667, 0.8333, 0.2172], ["Ga", 0.0, 0.0, 0.2172], ["Ga", 0.1667, 0.3333, 0.2172], ["Ga", 0.3333, 0.6667, 0.2172], ["Ga", 0.3333, 0.1667, 0.2172], ["Ga", 0.5, 0.5, 0.2172], ["Ga", 0.6667, 0.8333, 0.2172], ["Ga", 0.5, 0.0, 0.2172], ["Ga", 0.6667, 0.3333, 0.2172], ["Ga", 0.8333, 0.6667, 0.2172], ["Ga", 0.8333, 0.1667, 0.2172], ["N", 0.1667, 0.6667, 0.2305], ["N", 0.3333, 1.0, 0.2305], ["N", 0.1667, 0.1667, 0.2305], ["N", 0.3333, 0.5, 0.2305], ["N", 0.5, 0.8333, 0.2305], ["N", 0.5, 0.3333, 0.2305], ["N", 0.6667, 0.6667, 0.2305], ["N", 0.8333, 1.0, 0.2305], ["N", 0.6667, 0.1667, 0.2305], ["N", 0.8333, 0.5, 0.2305], ["N", 0.0, 0.8333, 0.2305], ["N", 1.0, 0.3333, 0.2305], ["H", 0.3333, 1.0, 0.2519], ["H", 0.1667, 0.1667, 0.2519], ["H", 0.3333, 0.5, 0.2519], ["H", 0.5, 0.8333, 0.2519], ["H", 0.6667, 0.6667, 0.2519], ["H", 0.6667, 0.1667, 0.2519], ["H", 0.8333, 0.5, 0.2519], ["H", 0.0, 0.8333, 0.2519], ["H", 1.0, 0.3333, 0.2519], ["O", 0.653, 0.7323, 0.8037], ["B", 0.4398, 0.5442, 0.684], ["B", 0.6257, 0.3567, 0.8382], ["O", 0.3554, 0.1387, 0.9606], ["B", 0.9923, 0.6739, 0.9602], ["B", 0.599, 0.6607, 0.9506], ["B", 0.7727, 0.228, 0.7755], ["O", 0.9166, 0.9765, 0.8046], ["O", 0.3446, 0.6071, 0.8299], ["O", 0.8771, 0.1402, 0.7174], ["O", 0.5424, 0.5322, 0.9625], ["O", 0.8054, 0.1975, 0.9611], ["In", 0.1705, 0.2401, 0.6871], ["O", 0.3277, 0.4364, 0.674], ["O", 0.9877, 0.0799, 0.6578], ["O", 0.6141, 0.2568, 0.6205], ["B", 0.2126, 0.7569, 0.7212], ["O", 0.6868, 0.1832, 0.6748], ["In", 0.4775, 0.0117, 0.7521], ["O", 0.51, 0.3265, 0.7408], ["O", 0.5263, 0.2907, 0.8172], ["B", 0.7045, 0.2027, 0.9466], ["B", 0.5445, 0.8778, 0.8771], ["B", 0.3558, 0.1823, 0.6511], ["O", 0.9247, 0.9993, 0.8757], ["O", 0.968, 0.3143, 0.8956], ["B", 0.8442, 0.532, 0.6329], ["B", 0.6084, 0.3309, 0.6426], ["B", 0.2651, 0.5236, 0.8518], ["In", 0.1026, 0.7873, 0.7764], ["O", 0.8291, 0.1441, 0.778], ["O", 0.8732, 0.6712, 0.6241], ["O", 0.6116, 0.2476, 0.9598], ["O", 0.0089, 0.5996, 0.7568], ["O", 0.2873, 0.6089, 0.9631], ["O", 0.5945, 0.7898, 0.8835], ["B", 0.3724, 0.796, 0.6373], ["O", 0.1248, 0.5397, 0.6673], ["O", 0.6112, 0.6667, 0.9215], ["O", 0.3449, 0.0648, 0.7743], ["O", 0.9926, 0.888, 0.9119], ["O", 0.4699, 0.5869, 0.7121], ["B", 0.9834, 0.471, 0.7619], ["In", 0.824, 0.1106, 0.8954], ["O", 0.9951, 0.5528, 0.962], ["O", 0.8531, 0.692, 0.8517], ["O", 0.4812, 0.9328, 0.6287], ["O", 0.8756, 0.684, 0.9626], ["O", 0.2597, 0.1218, 0.6722], ["B", 0.0031, 0.8038, 0.6314], ["O", 0.207, 0.3826, 0.8497], ["O", 0.6467, 0.5656, 0.7716], ["In", 0.0983, 0.9037, 0.6996], ["B", 0.7535, 0.296, 0.6909], ["B", 0.5725, 0.6618, 0.6379], ["O", 0.9933, 0.858, 0.6604], ["In", 0.326, 0.1003, 0.8161], ["In", 0.5354, 0.1409, 0.8857], ["O", 0.1382, 0.9155, 0.864], ["In", 0.0124, 0.2059, 0.7506], ["B", 0.4728, 0.1247, 0.96], ["B", 0.0281, 0.99, 0.7875], ["O", 0.4471, 0.1174, 0.7181], ["B", 0.2427, 0.3209, 0.8285], ["O", 0.1271, 0.8037, 0.9611], ["B", 0.8157, 0.6152, 0.8289], ["O", 0.2985, 0.7099, 0.7279], ["O", 0.0115, 0.294, 0.6654], ["O", 0.313, 0.1461, 0.6244], ["O", 0.221, 0.325, 0.7307], ["B", 0.0972, 0.1894, 0.9512], ["O", 0.6465, 0.7987, 0.6275], ["O", 0.0999, 0.2566, 0.6222], ["O", 0.204, 0.8618, 0.7347], ["O", 0.0569, 0.0528, 0.9606], ["O", 0.5028, 0.875, 0.781], ["O", 0.7605, 0.8505, 0.7471], ["O", 0.3153, 0.7823, 0.6635], ["In", 0.9724, 0.903, 0.8421], ["O", 0.1115, 0.1233, 0.7743], ["O", 0.3162, 0.0293, 0.9008], ["O", 0.3063, 0.6989, 0.918], ["O", 0.6341, 0.9957, 0.7317], ["O", 0.0734, 0.4219, 0.7562], ["O", 0.8477, 0.1433, 0.627], ["O", 0.9757, 0.926, 0.6198], ["B", 0.9135, 0.9317, 0.9008], ["O", 0.7456, 0.4696, 0.8262], ["B", 0.0035, 0.4117, 0.6725], ["O", 0.8501, 0.3738, 0.7726], ["O", 0.6372, 0.7853, 0.9633], ["O", 0.786, 0.9106, 0.9149], ["B", 0.375, 0.7592, 0.7861], ["O", 0.9779, 0.8771, 0.7618], ["O", 0.3042, 0.4047, 0.804], ["O", 0.6314, 0.0188, 0.8732], ["O", 0.9271, 0.4831, 0.6241], ["O", 0.7131, 0.9469, 0.6894], ["O", 0.1259, 0.8136, 0.6239], ["O", 0.2192, 0.1928, 0.8315], ["B", 0.316, 0.6973, 0.8899], ["In", 0.2904, 0.5292, 0.7405], ["B", 0.5476, 0.2543, 0.7219], ["O", 0.684, 0.3223, 0.7123], ["O", 0.3275, 0.6818, 0.6218], ["B", 0.0615, 0.3322, 0.9155], ["O", 0.2428, 0.5775, 0.8751], ["O", 0.6216, 0.3242, 0.865], ["O", 0.4037, 0.8236, 0.8765], ["O", 0.3673, 0.6225, 0.7814], ["In", 0.7168, 0.9211, 0.7853], ["O", 0.8933, 0.4032, 0.6867], ["O", 0.4693, 0.0023, 0.9629], ["B", 0.9882, 0.9694, 0.6472], ["O", 0.1368, 0.7235, 0.6955], ["O", 0.3796, 0.0473, 0.8539], ["O", 0.6345, 0.1845, 0.7763], ["In", 0.1708, 0.972, 0.9345], ["In", 0.2875, 0.1698, 0.7451], ["O", 0.1579, 0.4555, 0.926], ["O", 0.4916, 0.285, 0.6585], ["B", 0.1913, 0.6759, 0.6739], ["B", 0.8754, 0.8362, 0.7423], ["B", 0.2468, 0.5849, 0.9364], ["B", 0.7425, 0.0379, 0.7142], ["In", 0.6725, 0.0211, 0.6526], ["O", 0.8409, 0.6792, 0.8023], ["O", 0.5205, 0.5438, 0.6231], ["O", 0.7238, 0.4635, 0.6479], ["In", 0.6692, 0.7584, 0.7076], ["O", 0.6788, 0.1679, 0.919], ["O", 0.1075, 0.9377, 0.8042], ["O", 0.1121, 0.0756, 0.7175], ["In", 0.6381, 0.3818, 0.7786], ["O", 0.8769, 0.7831, 0.7162], ["O", 0.261, 0.7621, 0.7926], ["O", 0.0464, 0.2022, 0.9257], ["B", 0.6624, 0.7863, 0.9072], ["B", 0.7105, 0.6613, 0.7921], ["B", 0.2669, 0.9907, 0.8726], ["O", 0.1867, 0.3036, 0.9652], ["B", 0.342, 0.5421, 0.8055], ["B", 0.9888, 0.2028, 0.6407], ["O", 0.5537, 0.6493, 0.6674]]}, "structure_after_r2scan": {"lattice_angstrom": [[9.567, 5.524, 0.0], [-9.567, 5.524, 0.0], [0.0, 0.0, 47.839]], "sites_fractional": [["Ga", 0.9961, 0.5023, 0.5878], ["Ga", 0.1676, 0.8333, 0.5867], ["Ga", 0.0035, 0.0003, 0.5824], ["Ga", 0.1638, 0.3309, 0.587], ["Ga", 0.3346, 0.6678, 0.585], ["Ga", 0.3365, 0.1677, 0.5875], ["Ga", 0.5037, 0.5054, 0.5872], ["Ga", 0.6683, 0.8303, 0.5874], ["Ga", 0.5032, 0.9951, 0.5876], ["Ga", 0.6641, 0.3254, 0.5859], ["Ga", 0.8374, 0.6702, 0.5838], ["Ga", 0.8411, 0.17, 0.5875], ["N", 0.1641, 0.6651, 0.5734], ["N", 0.3383, 0.9994, 0.5744], ["N", 0.1705, 0.1678, 0.5725], ["N", 0.3323, 0.4982, 0.574], ["N", 0.5049, 0.8331, 0.5725], ["N", 0.5013, 0.3363, 0.5738], ["N", 0.6712, 0.6687, 0.5724], ["N", 0.8338, 0.0002, 0.5736], ["N", 0.6695, 0.1603, 0.5737], ["N", 0.8284, 0.4975, 0.5729], ["N", 0.0034, 0.8329, 0.5709], ["N", 0.9997, 0.3383, 0.5734], ["Ga", 0.1656, 0.6662, 0.5325], ["Ga", 0.3342, 0.9999, 0.533], ["Ga", 0.1682, 0.1678, 0.532], ["Ga", 0.333, 0.4994, 0.5327], ["Ga", 0.5012, 0.834, 0.5322], ["Ga", 0.5, 0.3341, 0.5328], ["Ga", 0.667, 0.6671, 0.5319], ["Ga", 0.8321, 0.9999, 0.5324], ["Ga", 0.667, 0.165, 0.5326], ["Ga", 0.8327, 0.4993, 0.5321], ["Ga", 0.0007, 0.8328, 0.531], ["Ga", 0.9999, 0.3344, 0.5326], ["N", 0.0, 0.5, 0.5188], ["N", 0.1667, 0.8333, 0.5188], ["N", 0.0, 0.0, 0.5188], ["N", 0.1667, 0.3333, 0.5188], ["N", 0.3333, 0.6667, 0.5188], ["N", 0.3333, 0.1667, 0.5188], ["N", 0.5, 0.5, 0.5188], ["N", 0.6667, 0.8333, 0.5188], ["N", 0.5, 0.0, 0.5188], ["N", 0.6667, 0.3333, 0.5188], ["N", 0.8333, 0.6667, 0.5188], ["N", 0.8333, 0.1667, 0.5188], ["Ga", 0.0, 0.5, 0.4779], ["Ga", 0.1667, 0.8333, 0.4779], ["Ga", 0.0, 0.0, 0.4779], ["Ga", 0.1667, 0.3333, 0.4779], ["Ga", 0.3333, 0.6667, 0.4779], ["Ga", 0.3333, 0.1667, 0.4779], ["Ga", 0.5, 0.5, 0.4779], ["Ga", 0.6667, 0.8333, 0.4779], ["Ga", 0.5, 0.0, 0.4779], ["Ga", 0.6667, 0.3333, 0.4779], ["Ga", 0.8333, 0.6667, 0.4779], ["Ga", 0.8333, 0.1667, 0.4779], ["N", 0.1667, 0.6667, 0.4645], ["N", 0.3333, 1.0, 0.4645], ["N", 0.1667, 0.1667, 0.4645], ["N", 0.3333, 0.5, 0.4645], ["N", 0.5, 0.8333, 0.4645], ["N", 0.5, 0.3333, 0.4645], ["N", 0.6667, 0.6667, 0.4645], ["N", 0.8333, 1.0, 0.4645], ["N", 0.6667, 0.1667, 0.4645], ["N", 0.8333, 0.5, 0.4645], ["N", 0.0, 0.8333, 0.4645], ["N", 1.0, 0.3333, 0.4645], ["Ga", 0.1667, 0.6667, 0.4236], ["Ga", 0.3333, 1.0, 0.4236], ["Ga", 0.1667, 0.1667, 0.4236], ["Ga", 0.3333, 0.5, 0.4236], ["Ga", 0.5, 0.8333, 0.4236], ["Ga", 0.5, 0.3333, 0.4236], ["Ga", 0.6667, 0.6667, 0.4236], ["Ga", 0.8333, 1.0, 0.4236], ["Ga", 0.6667, 0.1667, 0.4236], ["Ga", 0.8333, 0.5, 0.4236], ["Ga", 0.0, 0.8333, 0.4236], ["Ga", 1.0, 0.3333, 0.4236], ["N", 0.0, 0.5, 0.4103], ["N", 0.1667, 0.8333, 0.4103], ["N", 0.0, 0.0, 0.4103], ["N", 0.1667, 0.3333, 0.4103], ["N", 0.3333, 0.6667, 0.4103], ["N", 0.3333, 0.1667, 0.4103], ["N", 0.5, 0.5, 0.4103], ["N", 0.6667, 0.8333, 0.4103], ["N", 0.5, 0.0, 0.4103], ["N", 0.6667, 0.3333, 0.4103], ["N", 0.8333, 0.6667, 0.4103], ["N", 0.8333, 0.1667, 0.4103], ["Ga", 0.0, 0.5, 0.3693], ["Ga", 0.1667, 0.8333, 0.3693], ["Ga", 0.0, 0.0, 0.3693], ["Ga", 0.1667, 0.3333, 0.3693], ["Ga", 0.3333, 0.6667, 0.3693], ["Ga", 0.3333, 0.1667, 0.3693], ["Ga", 0.5, 0.5, 0.3693], ["Ga", 0.6667, 0.8333, 0.3693], ["Ga", 0.5, 0.0, 0.3693], ["Ga", 0.6667, 0.3333, 0.3693], ["Ga", 0.8333, 0.6667, 0.3693], ["Ga", 0.8333, 0.1667, 0.3693], ["N", 0.1667, 0.6667, 0.356], ["N", 0.3333, 1.0, 0.356], ["N", 0.1667, 0.1667, 0.356], ["N", 0.3333, 0.5, 0.356], ["N", 0.5, 0.8333, 0.356], ["N", 0.5, 0.3333, 0.356], ["N", 0.6667, 0.6667, 0.356], ["N", 0.8333, 1.0, 0.356], ["N", 0.6667, 0.1667, 0.356], ["N", 0.8333, 0.5, 0.356], ["N", 0.0, 0.8333, 0.356], ["N", 1.0, 0.3333, 0.356], ["H", 0.3333, 1.0, 0.3346], ["H", 0.1667, 0.1667, 0.3346], ["H", 0.3333, 0.5, 0.3346], ["H", 0.5, 0.8333, 0.3346], ["H", 0.6667, 0.6667, 0.3346], ["H", 0.6667, 0.1667, 0.3346], ["H", 0.8333, 0.5, 0.3346], ["H", 0.0, 0.8333, 0.3346], ["H", 1.0, 0.3333, 0.3346], ["Ga", 0.0004, 0.504, 0.9984], ["Ga", 0.1648, 0.833, 0.0006], ["Ga", 0.0043, 0.0054, 0.9989], ["Ga", 0.171, 0.3364, 0.0019], ["Ga", 0.3283, 0.6619, 0.999], ["Ga", 0.3297, 0.1657, 0.0008], ["Ga", 0.503, 0.5051, 0.9993], ["Ga", 0.6635, 0.8279, 0.9997], ["Ga", 0.4949, 0.9929, 0.0015], ["Ga", 0.6621, 0.3286, 0.0008], ["Ga", 0.8306, 0.6671, 0.0001], ["Ga", 0.8291, 0.1714, 0.9991], ["N", 0.1658, 0.668, 0.0137], ["N", 0.3296, 0.9984, 0.014], ["N", 0.1676, 0.1662, 0.0148], ["N", 0.3368, 0.5018, 0.0141], ["N", 0.4963, 0.829, 0.013], ["N", 0.4979, 0.3332, 0.0124], ["N", 0.6694, 0.6675, 0.0148], ["N", 0.833, 0.0031, 0.0108], ["N", 0.6614, 0.1629, 0.0142], ["N", 0.8283, 0.4954, 0.0128], ["N", 0.9996, 0.8378, 0.0134], ["N", 0.9995, 0.3365, 0.0122], ["Ga", 0.1668, 0.6668, 0.0541], ["Ga", 0.3322, 0.9994, 0.0545], ["Ga", 0.1668, 0.1661, 0.0548], ["Ga", 0.3345, 0.5008, 0.0543], ["Ga", 0.499, 0.832, 0.0539], ["Ga", 0.4998, 0.3339, 0.0539], ["Ga", 0.6674, 0.6667, 0.0546], ["Ga", 0.8335, 0.0004, 0.0531], ["Ga", 0.6662, 0.1663, 0.0546], ["Ga", 0.8329, 0.4996, 0.0538], ["Ga", 1.0, 0.8344, 0.054], ["Ga", 0.9998, 0.3344, 0.0536], ["N", 0.0, 0.5, 0.0677], ["N", 0.1667, 0.8333, 0.0677], ["N", 0.0, 0.0, 0.0677], ["N", 0.1667, 0.3333, 0.0677], ["N", 0.3333, 0.6667, 0.0677], ["N", 0.3333, 0.1667, 0.0677], ["N", 0.5, 0.5, 0.0677], ["N", 0.6667, 0.8333, 0.0677], ["N", 0.5, 0.0, 0.0677], ["N", 0.6667, 0.3333, 0.0677], ["N", 0.8333, 0.6667, 0.0677], ["N", 0.8333, 0.1667, 0.0677], ["Ga", 0.0, 0.5, 0.1086], ["Ga", 0.1667, 0.8333, 0.1086], ["Ga", 0.0, 0.0, 0.1086], ["Ga", 0.1667, 0.3333, 0.1086], ["Ga", 0.3333, 0.6667, 0.1086], ["Ga", 0.3333, 0.1667, 0.1086], ["Ga", 0.5, 0.5, 0.1086], ["Ga", 0.6667, 0.8333, 0.1086], ["Ga", 0.5, 0.0, 0.1086], ["Ga", 0.6667, 0.3333, 0.1086], ["Ga", 0.8333, 0.6667, 0.1086], ["Ga", 0.8333, 0.1667, 0.1086], ["N", 0.1667, 0.6667, 0.122], ["N", 0.3333, 1.0, 0.122], ["N", 0.1667, 0.1667, 0.122], ["N", 0.3333, 0.5, 0.122], ["N", 0.5, 0.8333, 0.122], ["N", 0.5, 0.3333, 0.122], ["N", 0.6667, 0.6667, 0.122], ["N", 0.8333, 1.0, 0.122], ["N", 0.6667, 0.1667, 0.122], ["N", 0.8333, 0.5, 0.122], ["N", 0.0, 0.8333, 0.122], ["N", 1.0, 0.3333, 0.122], ["Ga", 0.1667, 0.6667, 0.1629], ["Ga", 0.3333, 1.0, 0.1629], ["Ga", 0.1667, 0.1667, 0.1629], ["Ga", 0.3333, 0.5, 0.1629], ["Ga", 0.5, 0.8333, 0.1629], ["Ga", 0.5, 0.3333, 0.1629], ["Ga", 0.6667, 0.6667, 0.1629], ["Ga", 0.8333, 1.0, 0.1629], ["Ga", 0.6667, 0.1667, 0.1629], ["Ga", 0.8333, 0.5, 0.1629], ["Ga", 0.0, 0.8333, 0.1629], ["Ga", 1.0, 0.3333, 0.1629], ["N", 0.0, 0.5, 0.1763], ["N", 0.1667, 0.8333, 0.1763], ["N", 0.0, 0.0, 0.1763], ["N", 0.1667, 0.3333, 0.1763], ["N", 0.3333, 0.6667, 0.1763], ["N", 0.3333, 0.1667, 0.1763], ["N", 0.5, 0.5, 0.1763], ["N", 0.6667, 0.8333, 0.1763], ["N", 0.5, 0.0, 0.1763], ["N", 0.6667, 0.3333, 0.1763], ["N", 0.8333, 0.6667, 0.1763], ["N", 0.8333, 0.1667, 0.1763], ["Ga", 0.0, 0.5, 0.2172], ["Ga", 0.1667, 0.8333, 0.2172], ["Ga", 0.0, 0.0, 0.2172], ["Ga", 0.1667, 0.3333, 0.2172], ["Ga", 0.3333, 0.6667, 0.2172], ["Ga", 0.3333, 0.1667, 0.2172], ["Ga", 0.5, 0.5, 0.2172], ["Ga", 0.6667, 0.8333, 0.2172], ["Ga", 0.5, 0.0, 0.2172], ["Ga", 0.6667, 0.3333, 0.2172], ["Ga", 0.8333, 0.6667, 0.2172], ["Ga", 0.8333, 0.1667, 0.2172], ["N", 0.1667, 0.6667, 0.2305], ["N", 0.3333, 1.0, 0.2305], ["N", 0.1667, 0.1667, 0.2305], ["N", 0.3333, 0.5, 0.2305], ["N", 0.5, 0.8333, 0.2305], ["N", 0.5, 0.3333, 0.2305], ["N", 0.6667, 0.6667, 0.2305], ["N", 0.8333, 1.0, 0.2305], ["N", 0.6667, 0.1667, 0.2305], ["N", 0.8333, 0.5, 0.2305], ["N", 0.0, 0.8333, 0.2305], ["N", 1.0, 0.3333, 0.2305], ["H", 0.3333, 1.0, 0.2519], ["H", 0.1667, 0.1667, 0.2519], ["H", 0.3333, 0.5, 0.2519], ["H", 0.5, 0.8333, 0.2519], ["H", 0.6667, 0.6667, 0.2519], ["H", 0.6667, 0.1667, 0.2519], ["H", 0.8333, 0.5, 0.2519], ["H", 0.0, 0.8333, 0.2519], ["H", 1.0, 0.3333, 0.2519], ["O", 0.6695, 0.7936, 0.8079], ["B", 0.4689, 0.5794, 0.6855], ["B", 0.6468, 0.3784, 0.8401], ["O", 0.3554, 0.1405, 0.9611], ["B", 0.992, 0.6774, 0.96], ["B", 0.597, 0.6601, 0.9502], ["B", 0.8044, 0.2829, 0.7759], ["O", 0.9406, 0.021, 0.8047], ["O", 0.3542, 0.6486, 0.8311], ["O", 0.9175, 0.1825, 0.7172], ["O", 0.5413, 0.5321, 0.9624], ["O", 0.8066, 0.202, 0.9616], ["In", 0.1897, 0.2768, 0.6883], ["O", 0.3557, 0.4679, 0.6767], ["O", 0.0084, 0.1091, 0.6572], ["O", 0.6365, 0.266, 0.6225], ["B", 0.2435, 0.8026, 0.7195], ["O", 0.7075, 0.2378, 0.6769], ["In", 0.5127, 0.0657, 0.7517], ["O", 0.5421, 0.3794, 0.7441], ["O", 0.5485, 0.3135, 0.8191], ["B", 0.7056, 0.207, 0.947], ["B", 0.5403, 0.8895, 0.8788], ["B", 0.3674, 0.1991, 0.651], ["O", 0.9259, 0.0071, 0.8761], ["O", 0.9672, 0.3213, 0.8954], ["B", 0.8577, 0.5509, 0.6335], ["B", 0.6245, 0.3437, 0.6435], ["B", 0.2685, 0.5589, 0.8519], ["In", 0.1579, 0.8583, 0.7744], ["O", 0.8613, 0.1991, 0.7783], ["O", 0.8839, 0.6892, 0.6249], ["O", 0.612, 0.2504, 0.9602], ["O", 0.0423, 0.6577, 0.7602], ["O", 0.2852, 0.6088, 0.9633], ["O", 0.5777, 0.792, 0.8856], ["B", 0.3979, 0.8201, 0.6375], ["O", 0.1527, 0.5705, 0.6677], ["O", 0.6106, 0.6673, 0.9212], ["O", 0.3614, 0.0959, 0.7742], ["O", 0.9876, 0.8884, 0.9124], ["O", 0.501, 0.6369, 0.7126], ["B", 0.0159, 0.5279, 0.7636], ["In", 0.8263, 0.1161, 0.8957], ["O", 0.9986, 0.5582, 0.9621], ["O", 0.8663, 0.7137, 0.8572], ["O", 0.5057, 0.955, 0.6283], ["O", 0.8735, 0.6841, 0.9628], ["O", 0.2718, 0.146, 0.6725], ["B", 0.0132, 0.8244, 0.6318], ["O", 0.2154, 0.4192, 0.8488], ["O", 0.6387, 0.5983, 0.7813], ["In", 0.1275, 0.9525, 0.6983], ["B", 0.7818, 0.3512, 0.6927], ["B", 0.5897, 0.6737, 0.6376], ["O", 0.008, 0.885, 0.6606], ["In", 0.3445, 0.1358, 0.8172], ["In", 0.544, 0.1544, 0.8862], ["O", 0.1456, 0.947, 0.8646], ["In", 0.0445, 0.2597, 0.7522], ["B", 0.473, 0.1272, 0.9601], ["B", 0.0533, 0.0346, 0.7882], ["O", 0.4809, 0.1772, 0.7192], ["B", 0.2631, 0.3655, 0.8281], ["O", 0.1255, 0.8094, 0.961], ["B", 0.8249, 0.644, 0.8336], ["O", 0.328, 0.7578, 0.7286], ["O", 0.0269, 0.3233, 0.6662], ["O", 0.3223, 0.1566, 0.6247], ["O", 0.2512, 0.3736, 0.7324], ["B", 0.0943, 0.194, 0.9509], ["O", 0.6609, 0.8051, 0.626], ["O", 0.1221, 0.2957, 0.6235], ["O", 0.2358, 0.9117, 0.7314], ["O", 0.0568, 0.058, 0.9603], ["O", 0.535, 0.9252, 0.779], ["O", 0.783, 0.8884, 0.7473], ["O", 0.3481, 0.8099, 0.6644], ["In", 0.9777, 0.9204, 0.8414], ["O", 0.139, 0.1689, 0.7752], ["O", 0.3222, 0.0512, 0.9015], ["O", 0.2927, 0.7107, 0.9198], ["O", 0.6757, 0.0607, 0.7319], ["O", 0.1035, 0.4765, 0.7569], ["O", 0.8659, 0.1716, 0.6271], ["O", 0.9864, 0.9456, 0.6197], ["B", 0.9105, 0.9326, 0.9005], ["O", 0.761, 0.5009, 0.8281], ["B", 0.0279, 0.4466, 0.6729], ["O", 0.8807, 0.4292, 0.7739], ["O", 0.6334, 0.7844, 0.9632], ["O", 0.7812, 0.912, 0.9142], ["B", 0.4088, 0.8128, 0.7865], ["O", 0.0047, 0.9215, 0.7624], ["O", 0.3237, 0.453, 0.804], ["O", 0.6347, 0.0271, 0.873], ["O", 0.9426, 0.5037, 0.625], ["O", 0.7381, 0.998, 0.6888], ["O", 0.1359, 0.8325, 0.6245], ["O", 0.2522, 0.2429, 0.8315], ["B", 0.308, 0.7188, 0.8917], ["In", 0.3244, 0.5794, 0.7416], ["B", 0.5813, 0.3133, 0.7241], ["O", 0.7174, 0.3842, 0.714], ["O", 0.3423, 0.706, 0.6219], ["B", 0.0627, 0.3395, 0.9149], ["O", 0.2364, 0.6055, 0.8751], ["O", 0.6498, 0.3407, 0.8663], ["O", 0.4021, 0.8487, 0.8801], ["O", 0.3953, 0.6741, 0.7827], ["In", 0.7476, 0.9726, 0.7848], ["O", 0.9236, 0.4481, 0.6879], ["O", 0.4718, 0.0059, 0.963], ["B", 0.0026, 0.995, 0.6468], ["O", 0.1652, 0.7595, 0.6945], ["O", 0.3885, 0.0732, 0.8549], ["O", 0.6655, 0.237, 0.7765], ["In", 0.1695, 0.9777, 0.9338], ["In", 0.317, 0.2201, 0.7464], ["O", 0.1623, 0.4624, 0.9249], ["O", 0.5036, 0.3001, 0.6579], ["B", 0.2194, 0.7076, 0.6742], ["B", 0.9035, 0.883, 0.7427], ["B", 0.2419, 0.591, 0.9367], ["B", 0.7793, 0.0906, 0.7139], ["In", 0.6893, 0.0806, 0.6533], ["O", 0.8437, 0.7236, 0.809], ["O", 0.5267, 0.5502, 0.6243], ["O", 0.735, 0.48, 0.6478], ["In", 0.7033, 0.8084, 0.7055], ["O", 0.6807, 0.1726, 0.9195], ["O", 0.129, 0.9798, 0.8052], ["O", 0.1435, 0.1221, 0.7188], ["In", 0.666, 0.4316, 0.7826], ["O", 0.909, 0.8368, 0.7159], ["O", 0.2997, 0.8213, 0.7947], ["O", 0.0458, 0.2075, 0.925], ["B", 0.656, 0.7885, 0.9075], ["B", 0.7132, 0.7062, 0.7989], ["B", 0.2744, 0.0175, 0.8732], ["O", 0.1785, 0.3084, 0.9652], ["B", 0.3607, 0.5899, 0.8065], ["B", 0.0079, 0.2322, 0.641], ["O", 0.5838, 0.6733, 0.6677]]}, "definitions": "The barrier for holes is the channel's valence edge less the insulator's, and that for electrons is the insulator's conduction edge less the channel's. By our own rule, the glass's valence edge passes over one filled level for every 20 anions, which in oxides usually puts it 0.2 to 0.7 eV under the highest, and with nitrogen can put it further. Its conduction edge passes over up to as many empty levels that are spread over fewer than ten atoms.", "run_times": ["r²SCAN and HSE06 on the channel's crystal (4 atoms): 11 s on 16 vCPUs (Intel Xeon).", "melt, quench and vibrations of the glass with PET-MAD, 6 runs (125 atoms): 3,829 to 4,090 s each on 4 vCPUs (AMD EPYC).", "r²SCAN relaxation of the glass in the DFT code, 6 runs (125 atoms): 178 to 746 s each on 16 vCPUs (AMD EPYC).", "levels of the glass in the DFT code, once with HSE06 and twice with dielectric-dependent PBE0, 6 runs (125 atoms): 218 to 425 s each on 16 vCPUs (AMD EPYC, Intel Xeon).", "melt and quench of the insulator on the channel with PET-MAD, 10 runs (312 atoms): 775 to 1,679 s each on 16 vCPUs (AMD EPYC, Intel Xeon).", "r²SCAN relaxation of the stack in the DFT code, 10 runs (402 atoms): 440 to 1,027 s each on 16 vCPUs (AMD EPYC, Intel Xeon)."]}